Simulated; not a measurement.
{"formula": "Sr5BiAs2", "space_group": "I4/mcm", "property": "Bader charges", "method": {"name": "r²SCAN+rVV10, with Bader's analysis of the density", "program": "our DFT code", "known_error": "In our tests on over 100 crystals, our DFT code's and VASP's mean charges of an element differed by 0.01 e in the median, and by about 0.3 e at most, in perchlorates, where our DFT code's match a calculation with all the electrons."}, "notes": ["Sites are numbered by element in the order of the structure's list, and are given only where an element's atoms differ by 0.05 e or more.", "A Bader charge is not an oxidation state: in a salt it's usually smaller, and in an alloy it also counts how the atoms share the space.", "Our own script averages the atoms' charges, and gives any maximum of the density on a bond between two like atoms of a non-metal or metalloid to those atoms.", "The values leave out spin–orbit coupling.", "The remaining notes are on the crystal's structure and ground state.", "Without spin–orbit coupling, the gap in r²SCAN+rVV10 of a compound of Pb, Bi or Po can be far wider than the real one, as it is in PbTe and Bi₂Te₃.", "r²SCAN+rVV10 can choose the wrong magnetic order, or give one to a crystal that really has none."], "caution": "The crystal's structure or ground state is in some doubt; see the notes after the results.", "structure": {"cell": {"a": 8.579, "c": 14.663}, "sites": [["Sr", "4c", 0, 0, 0], ["Sr", "16l", 0.1512, 0.6512, 0.1335], ["Bi", "4a", 0, 0, 0.25], ["As", "8h", 0.3433, 0.8433, 0]], "relaxed_in": "r²SCAN+rVV10", "starting_structure": "a guess, made by putting other elements into another crystal's structure, and relaxing or resizing it with learned potentials"}, "values": {"mean_charges_e": {"Sr": 1.3, "Bi": -2.08, "As": -2.03}, "charges_of_unlike_sites_e": {"Sr1": 1.35, "Sr2": 1.29}, "mean_basin_volumes_Å3": {"Sr": 22.8, "Bi": 64.0, "As": 42.1}, "electrons_outside_the_atoms_per_formula_unit": 0.37}, "ground_state": {"method": "r²SCAN+rVV10", "program": "our DFT code", "energy_above_hull_meV_per_atom": 0, "magnetic_order": "ferromagnetic", "kind_of_order_is_decided_in_this_method": false}, "notes_on_the_results": {"notes": ["The density has maxima away from the nuclei, whose 0.37 electrons per formula unit belong to no atom.", "The basins leave out 3% of the cell, where the density is under 0.001 electrons per bohr³ or belongs to no atom.", "The remaining notes are on the crystal's structure and ground state.", "The magnetic order is undecided, since a rougher run with opposed spins, which are slight within the atomic spheres, ended near or below parallel spins and wasn't followed up."]}, "run_times": {"this_property": ["Our DFT code, r²SCAN+rVV10 single point with Bader charges (16 atoms, 75 k-points, spin-polarised): 43 s on 16 vCPUs (AMD EPYC)."]}}